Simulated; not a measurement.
{"material": "amorphous SiO₂/largely crystalline HfO₂ with an oxide layer of 75% Tl and 25% Sc", "family": "dipole layers between amorphous silica and largely crystalline hafnia", "design": {"dopant": "Sc", "codopant": "Tl", "share": 75}, "added_cations_1e14_per_cm2": {"Sc": 1.81, "Tl": 5.44}, "method": "Learned potentials made this structure. NEP89 quenched the two films, and PET-MAD relaxed them, and then, with every mass set to 25 u, melted the middle of the stack at 5000 K, held it at 3200 K for 4.5 ps, cooled it to 1400 K in 9 ps and then to 100 K, and relaxed it. r²SCAN at 500 eV (PAW, Γ point, dipole correction) then relaxed it for up to 12 steps, towards 0.12 eV/Å. Atoms tagged 0 stayed where the potentials put them, and those tagged 2 moved as one body. The undoped stacks' and crystalline oxides' values were calculated beforehand in the DFT code, with the same PAW files. A threshold shift is the vacuum step of a blank, which is the same stack with a layer of HfO₂, less this stack's.", "check_against_measurements": "This method missed its check: for six elements, differences between mean shifts were 0.32 V off, where 0.25 was allowed and predicting no change gives 0.44. That supports a large change's direction, and not its size. The other quantities are unchecked. Measured with Sc alone, in other stacks: −0.05 V for a whole film of its oxide, with fixed charge taken out (Adachi et al., ECS Transactions 11(4), 157, 2007). No measured shift was compared for Tl.", "limits": "There is no silicon channel, gate metal or fixed charge, and the layer was put at the interface by hand. The potentials have no explicit long-range electrostatics. PET-MAD's energies favour large dipoles more than r²SCAN's do, so it probably exaggerates differences between layers. The slab's free faces can set its gap. The melt's height is fixed by an assumed volume for each oxide, which the added thickness mostly repeats.", "note": "This is one small glass. Its step scatters from glass to glass by 0.6 to 1.2 V, depending on the layer, so only the mean of many is a prediction. A state's shares are as the DFT code divides it among the atoms, and another division would give other shares.", "zero_of_the_shifts": "The blank only adds HfO₂ to HfO₂, which should shift nothing, yet its vacuum step lies 0.26 ± 0.05 V from that of the stack with no layer, for an unknown cause. So the zero of these shifts is unsure by about that much, and those from the blank were mostly more negative than the measured ones.", "threshold_shift_of_all_cells_V": {"mean": -1.043, "standard_error": 0.072, "cells": 125, "mean_from_the_stack_with_no_layer": -0.776}, "r2SCAN": {"vacuum_step_hafnia_less_silica_eV": -0.288, "slab_gap_eV": 3.435, "highest_filled_state_shares": {"Si": 0.0, "O": 0.62, "Hf": 0.04, "Tl": 0.33, "Sc": 0.01}, "lowest_empty_state_shares": {"Si": 0.0, "O": 0.31, "Hf": 0.03, "Tl": 0.62, "Sc": 0.04}, "threshold_shift_V": -1.313, "largest_force_left_eV_per_angstrom": 0.272, "dopants": {"Sc": {"effective_coordination_number": 4.79, "oxygen_bond_angstrom": 2.053, "share_of_its_oxygens_on_Si": 0.22, "share_of_its_oxygens_on_Hf": 0.78}, "Tl": {"effective_coordination_number": 3.25, "oxygen_bond_angstrom": 2.615, "share_of_its_oxygens_on_Si": 0.25, "share_of_its_oxygens_on_Hf": 0.81}}, "Si_O_Si_bridges": 46, "oxygens_on_one_Si": 4, "O_O_bonds": 0}, "structure_from_the_learned_potentials": {"cell_angstrom": [10.5, 10.5, 29.0], "elements": "Si Si Si Si O Si O O O O O O O O Si O Si O O O O Si Si O Si O Si Si O Si O Si O O Si O O Si Si O Si O O O Si O Si O O O O O O O O Si O O O Si O O O O O O Si O O O Si O O O O Hf Hf Hf O O Hf O Hf O Hf O O Hf O O Hf Hf O O Hf Hf O O Hf Hf O O O O Hf O O Hf O Hf O O Hf O O O O O O O Hf O O O O Hf Hf O O O O O Hf Hf O O O O O O O O Hf Hf Tl Sc Tl O O Tl Sc Tl O O Tl Tl O O", "tags": "10110101010010101001100110010000001010010001110011011111001011010101111012222222211112211112212111111122111221212121221211121121221112221212222211111111111111", "positions_angstrom": [[4.84, 10.187, 11.749], [0.029, 0.477, 6.213], [3.407, 2.243, 11.502], [1.247, 1.047, 9.764], [0.359, 4.674, 5.574], [9.235, 2.323, 10.956], [9.82, 3.483, 7.596], [9.052, 9.136, 11.974], [0.684, 6.24, 7.783], [6.454, 9.848, 11.861], [0.181, 1.954, 5.561], [3.672, 9.9, 7.865], [10.155, 7.535, 10.069], [10.15, 7.222, 5.585], [4.396, 4.054, 9.423], [7.643, 7.976, 5.663], [10.337, 6.156, 9.206], [6.54, 6.491, 7.461], [8.519, 3.264, 5.293], [4.614, 10.308, 10.154], [1.186, 8.552, 12.019], [5.299, 6.483, 8.473], [2.772, 0.63, 7.264], [2.55, 3.654, 11.943], [7.977, 10.107, 11.234], [7.267, 3.893, 7.515], [9.726, 9.904, 8.734], [2.12, 5.004, 10.982], [4.418, 3.445, 7.964], [9.18, 8.419, 6.089], [9.658, 9.838, 5.414], [4.358, 3.107, 6.394], [4.987, 6.878, 5.382], [2.139, 1.494, 8.492], [10.176, 7.935, 11.696], [1.559, 10.446, 6.421], [3.878, 8.91, 12.256], [0.732, 6.16, 6.153], [6.57, 6.749, 5.872], [5.231, 7.984, 9.084], [3.713, 6.039, 6.045], [9.44, 8.628, 7.708], [3.912, 6.239, 7.649], [4.546, 2.856, 10.504], [4.077, 9.114, 9.205], [2.642, 6.392, 11.718], [8.556, 4.02, 8.47], [9.779, 0.637, 7.658], [4.331, 1.15, 12.391], [9.958, 2.698, 12.35], [2.232, 6.563, 5.652], [10.46, 1.958, 9.98], [5.474, 5.28, 9.559], [9.191, 1.467, 14.841], [8.401, 3.336, 9.966], [10.014, 2.599, 13.993], [7.074, 5.351, 5.222], [8.817, 5.601, 8.793], [8.366, 9.942, 9.648], [9.993, 3.36, 5.984], [8.196, 1.191, 11.464], [2.244, 1.22, 11.017], [3.708, 4.437, 5.697], [0.625, 10.047, 9.561], [3.584, 1.677, 6.305], [9.88, 6.702, 12.619], [7.146, 3.866, 5.89], [2.958, 4.726, 9.646], [2.834, 8.357, 9.932], [0.984, 2.317, 14.691], [2.638, 8.048, 11.521], [5.812, 2.971, 5.66], [5.872, 5.732, 18.151], [0.695, 6.745, 23.725], [7.698, 6.745, 23.718], [4.198, 0.126, 22.247], [5.947, 2.79, 23.348], [7.697, 0.128, 22.249], [5.947, 4.261, 21.955], [9.449, 6.79, 21.762], [9.446, 2.79, 23.354], [6.184, 0.667, 17.99], [5.874, 1.734, 19.642], [10.082, 2.77, 17.64], [0.714, 9.538, 18.417], [5.948, 6.789, 21.762], [9.448, 4.261, 21.964], [4.167, 4.422, 18.675], [9.364, 5.361, 18.144], [4.196, 6.009, 20.114], [7.464, 9.694, 18.39], [7.698, 5.376, 22.245], [7.693, 3.938, 23.775], [0.719, 5.61, 20.01], [0.698, 5.378, 22.25], [9.371, 5.136, 15.939], [7.559, 9.31, 16.389], [0.58, 8.133, 19.982], [0.85, 4.29, 18.314], [2.452, 1.717, 19.606], [1.795, 0.751, 17.885], [0.832, 5.001, 16.334], [2.444, 1.541, 21.765], [2.446, 9.514, 21.964], [9.548, 1.722, 19.566], [0.717, 0.333, 20.12], [5.692, 8.536, 18.478], [0.695, 0.128, 22.251], [5.949, 1.538, 21.765], [6.084, 7.047, 19.679], [2.443, 6.792, 21.767], [2.622, 3.207, 18.045], [4.197, 5.377, 22.246], [7.669, 5.64, 20.079], [4.199, 6.743, 23.721], [5.714, 3.216, 18.148], [9.446, 9.512, 21.959], [4.198, 3.936, 23.773], [4.164, 0.529, 20.022], [5.948, 9.51, 21.958], [7.441, 4.369, 18.346], [9.394, 0.266, 18.132], [7.839, 2.853, 19.584], [0.696, 1.496, 23.726], [2.47, 8.457, 18.292], [9.457, 6.923, 19.582], [2.447, 2.79, 23.351], [7.639, 0.399, 20.134], [7.696, 9.187, 23.775], [0.694, 9.188, 23.776], [0.484, 9.716, 16.228], [8.746, 6.864, 15.325], [2.286, 7.016, 19.675], [2.446, 8.04, 23.352], [4.198, 9.185, 23.775], [0.697, 3.938, 23.778], [9.705, 8.08, 17.859], [7.697, 1.495, 23.724], [7.842, 8.147, 19.766], [4.196, 1.494, 23.72], [2.447, 4.263, 21.962], [9.446, 1.541, 21.768], [5.947, 8.039, 23.348], [9.446, 8.039, 23.348], [6.188, 7.316, 15.764], [9.316, 8.645, 15.96], [2.719, 3.838, 15.046], [7.68, 4.183, 16.404], [0.62, 5.173, 10.329], [7.943, 5.526, 12.642], [0.206, 1.251, 16.365], [2.254, 7.19, 15.967], [9.473, 4.096, 14.286], [2.546, 5.706, 18.174], [6.765, 1.879, 15.489], [4.126, 10.03, 16.997], [0.734, 2.905, 19.89], [4.134, 3.088, 20.118]]}, "structure_after_r2SCAN": {"cell_angstrom": [10.5, 10.5, 29.0], "elements": "Si Si Si Si O Si O O O O O O O O Si O Si O O O O Si Si O Si O Si Si O Si O Si O O Si O O Si Si O Si O O O Si O Si O O O O O O O O Si O O O Si O O O O O O Si O O O Si O O O O Hf Hf Hf O O Hf O Hf O Hf O O Hf O O Hf Hf O O Hf Hf O O Hf Hf O O O O Hf O O Hf O Hf O O Hf O O O O O O O Hf O O O O Hf Hf O O O O O Hf Hf O O O O O O O O Hf Hf Tl Sc Tl O O Tl Sc Tl O O Tl Tl O O", "tags": "10110101010010101001100110010000001010010001110011011111001011010101111012222222211112211112212111111122111221212121221211121121221112221212222211111111111111", "positions_angstrom": [[4.911, 10.217, 11.727], [0.029, 0.477, 6.213], [3.451, 2.255, 11.511], [1.241, 1.142, 9.813], [0.359, 4.674, 5.574], [9.166, 2.499, 11.004], [9.82, 3.483, 7.596], [9.121, 9.13, 11.943], [0.684, 6.24, 7.783], [6.533, 9.925, 11.851], [0.181, 1.954, 5.561], [3.672, 9.9, 7.865], [10.202, 7.544, 10.075], [10.15, 7.222, 5.585], [4.409, 4.052, 9.422], [7.643, 7.976, 5.663], [10.354, 6.155, 9.214], [6.54, 6.491, 7.461], [8.519, 3.264, 5.293], [4.691, 10.321, 10.13], [1.262, 8.566, 12.026], [5.299, 6.483, 8.473], [2.772, 0.63, 7.264], [2.562, 3.649, 11.916], [8.067, 10.142, 11.246], [7.267, 3.893, 7.515], [9.726, 9.904, 8.734], [2.144, 4.996, 10.967], [4.418, 3.445, 7.964], [9.18, 8.419, 6.089], [9.658, 9.838, 5.414], [4.358, 3.107, 6.394], [4.987, 6.878, 5.382], [2.139, 1.494, 8.492], [10.257, 7.941, 11.719], [1.559, 10.446, 6.421], [3.963, 8.912, 12.211], [0.732, 6.16, 6.153], [6.57, 6.749, 5.872], [5.241, 7.983, 9.082], [3.713, 6.039, 6.045], [9.44, 8.628, 7.708], [3.912, 6.239, 7.649], [4.589, 2.873, 10.515], [4.109, 9.135, 9.205], [2.692, 6.4, 11.663], [8.556, 4.02, 8.47], [9.779, 0.637, 7.658], [4.385, 1.159, 12.384], [9.294, 3.464, 12.28], [2.232, 6.563, 5.652], [10.574, 2.158, 10.264], [5.478, 5.283, 9.554], [8.124, 2.417, 14.647], [8.283, 3.213, 9.836], [8.966, 3.576, 13.885], [7.074, 5.351, 5.222], [8.817, 5.601, 8.793], [8.364, 9.978, 9.642], [9.993, 3.36, 5.984], [8.43, 1.177, 11.571], [2.332, 1.199, 11.0], [3.708, 4.437, 5.697], [0.569, 10.159, 9.619], [3.584, 1.677, 6.305], [9.917, 6.718, 12.643], [7.146, 3.866, 5.89], [2.963, 4.707, 9.622], [2.848, 8.404, 9.918], [-0.141, 3.539, 14.734], [2.702, 8.056, 11.5], [5.812, 2.971, 5.66], [4.566, 7.113, 17.907], [-0.632, 8.137, 23.505], [6.372, 8.136, 23.498], [2.871, 1.518, 22.027], [4.621, 4.182, 23.128], [6.371, 1.52, 22.029], [4.621, 5.653, 21.735], [8.123, 8.181, 21.542], [8.12, 4.182, 23.134], [4.878, 2.041, 17.726], [4.56, 3.1, 19.403], [8.744, 4.014, 17.446], [-0.568, 10.801, 18.278], [4.622, 8.18, 21.542], [8.122, 5.653, 21.744], [2.838, 5.762, 18.443], [8.061, 6.639, 17.849], [2.878, 7.343, 19.885], [6.106, 11.035, 18.163], [6.372, 6.767, 22.025], [6.367, 5.33, 23.555], [-0.617, 6.932, 19.787], [-0.629, 6.769, 22.03], [8.12, 6.304, 15.592], [6.31, 10.431, 16.239], [-0.735, 9.45, 19.828], [-0.488, 5.591, 18.099], [1.14, 3.068, 19.403], [0.538, 2.023, 17.719], [-0.476, 6.162, 16.085], [1.118, 2.933, 21.545], [1.12, 10.906, 21.744], [8.214, 3.03, 19.335], [-0.607, 1.682, 19.912], [4.325, 9.946, 18.369], [-0.631, 1.52, 22.031], [4.623, 2.93, 21.545], [4.771, 8.405, 19.458], [1.117, 8.184, 21.547], [1.302, 4.522, 17.84], [2.871, 6.768, 22.026], [6.362, 6.982, 19.839], [2.873, 8.134, 23.5], [4.394, 4.582, 17.912], [8.12, 10.904, 21.739], [2.872, 5.327, 23.553], [2.854, 1.891, 19.802], [4.622, 10.902, 21.738], [6.126, 5.728, 18.087], [8.104, 1.503, 17.929], [6.524, 4.202, 19.314], [-0.63, 2.887, 23.506], [1.201, 9.779, 18.145], [8.162, 8.211, 19.342], [1.121, 4.182, 23.131], [6.307, 1.76, 19.9], [6.369, 10.578, 23.555], [-0.632, 10.58, 23.556], [-0.706, 10.913, 16.08], [7.731, 8.086, 14.944], [0.97, 8.324, 19.467], [1.12, 9.432, 23.132], [2.872, 10.577, 23.554], [-0.629, 5.33, 23.558], [8.582, 9.252, 17.622], [6.371, 2.887, 23.504], [6.567, 9.466, 19.444], [2.87, 2.885, 23.5], [1.121, 5.654, 21.742], [8.12, 2.933, 21.548], [4.621, 9.43, 23.128], [8.12, 9.431, 23.128], [4.973, 8.454, 15.496], [8.113, 9.869, 15.769], [1.442, 5.268, 14.845], [6.345, 5.562, 16.121], [0.639, 5.176, 10.318], [7.626, 6.268, 12.022], [-0.976, 2.453, 16.285], [0.884, 8.584, 15.764], [8.161, 4.986, 14.048], [1.191, 7.024, 17.946], [5.663, 3.126, 15.308], [2.807, 11.301, 16.798], [-0.604, 4.238, 19.67], [2.824, 4.452, 19.895]]}, "run_times": ["melt and quench of 2 cells with the learned potential PET-MAD, 64 runs (158 atoms): 2,250 to 5,019 s each on 4 vCPUs (AMD EPYC, Intel Xeon).", "r²SCAN relaxation, 125 runs (158 atoms): 89 to 966 s each on 16 vCPUs (AMD EPYC, Intel Xeon).", "HSE06 single point, 4 runs (158 atoms): 521 to 695 s each on 16 vCPUs (AMD EPYC, Intel Xeon)."]}